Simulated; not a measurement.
{"formula": "CaLaAuZn", "space_group": "F-43m", "property": "relaxed structure and formation energy", "method": {"name": "r²SCAN", "program": "our DFT code", "known_error": "On alloys and other crystals with few anions or none in our tests, it missed measured formation enthalpies by 0.05 eV per atom and volumes by 1.5% on average. Its competing phases and elements may have used any of our builds. Put on one zero, their energies agreed within 0.13 meV per atom in nine of ten, but about one magnetic run in fifty ended in another state."}, "notes": ["A learned potential took the relaxation's first steps, and DFT finished it. No distortion of lower symmetry was looked for, except any that an order of spins or orbitals brings, so the crystal may be unstable against one.", "The values with spin–orbit coupling rest on a further run, with no atom moved. All the others leave it out. In our tests on six compounds, our DFT code and VASP differed by 0.01 eV per atom on average in the coupling's effect on the formation energy.", "The hull is built from a list of measured and predicted phases of these elements, in the same method. Most of those were relaxed by a learned potential and then loosely by DFT, which in a few left the potential's cell as it was.", "In our tests the cohesive energies of 22 transition metals missed by 0.4 eV per atom on average, and a compound carries its elements' errors in proportion.", "The states at the Fermi level are averaged over about 0.1 eV.", "Our list of phases has no other structure of this formula, so none was compared."], "values": {"formation_energy_eV_per_atom": -0.587, "energy_above_hull_meV_per_atom": 31, "cohesive_energy_eV_per_atom": 3.31, "band_gap_eV": 0.0, "states_at_fermi_level_per_eV_per_atom": 0.64, "unenhanced_sommerfeld_coefficient_mJ_per_K2_per_mol_of_atoms": 1.5, "density_g_per_cm3": 7.26, "volume_Å3_per_atom": 25.23, "magnetic_order": "none", "formation_energy_with_spin_orbit_eV_per_atom": -0.597, "band_gap_with_spin_orbit_eV": 0.0, "states_at_fermi_level_with_spin_orbit_per_eV_per_atom": 0.6, "dimensions_of_bonding": 3, "is_polar": false, "nearest_neighbours_Å": {"Ca–Au": 3.2, "Ca–Zn": 3.2, "La–Au": 3.2}, "neighbours": {"Ca": "4 Zn at 3.20 Å, 4 Au at 3.20 Å and 6 La at 3.70 Å", "La": "4 Au at 3.20 Å, 4 Zn at 3.20 Å and 6 Ca at 3.70 Å", "Au": "4 Ca at 3.20 Å and 4 La at 3.20 Å", "Zn": "4 Ca at 3.20 Å and 4 La at 3.20 Å"}, "shortest_distances_of_other_pairs_Å": {"Au–Zn": 3.7}, "lowest_mixture_of_other_formulas": [{"formula": "LaZn2", "space_group": "Imma", "share_of_atoms": 0.375, "formation_energy_eV_per_atom": -0.4, "structure_is_from": "the Materials Project"}, {"formula": "LaAu", "space_group": "Cmcm", "share_of_atoms": 0.25, "formation_energy_eV_per_atom": -0.9, "structure_is_from": "the Materials Project"}, {"formula": "Ca5Au3", "space_group": "I4/mcm", "share_of_atoms": 0.2, "formation_energy_eV_per_atom": -0.71, "structure_is_from": "the Materials Project"}, {"formula": "Ca5Au2", "space_group": "C2/c", "share_of_atoms": 0.175, "formation_energy_eV_per_atom": -0.573, "structure_is_from": "the Materials Project"}], "energy_above_that_mixture_meV_per_atom": 31}, "structure": {"cell": {"a": 7.39}, "sites": [["Ca", "4a", 0, 0, 0], ["La", "4b", 0.5, 0.5, 0.5], ["Au", "4c", 0.25, 0.25, 0.25], ["Zn", "4d", 0.75, 0.75, 0.75]], "relaxed_in": "r²SCAN", "before_relaxation": {"source": "a calculated one from the Open Quantum Materials Database", "space_group": "F-43m", "cell": {"a": 7.421}, "sites": [["Ca", "4a", 0, 0, 0], ["La", "4b", 0.5, 0.5, 0.5], ["Au", "4c", 0.25, 0.25, 0.25], ["Zn", "4d", 0.75, 0.75, 0.75]]}}, "notes_on_the_results": {"notes": ["The formation energy is relative to fcc Ca, double hcp La, fcc Au and hcp Zn.", "No lower state came from starting with parallel or opposed spins."]}, "run_times": {"relaxation_and_ground_state": ["The learned potential PET-MAD, first guess at the structure, which DFT may not use (4 atoms): 9 s on 4 vCPUs (Intel Xeon).", "Our DFT code, r²SCAN single point, 9 runs: from 5 s (4 atoms, 432 k-points, light settings) to 27 s (8 atoms, 256 k-points, spin-polarised, light settings) on 4 vCPUs (AMD EPYC), summing to 98 s.", "Our DFT code, r²SCAN relaxation, 2 runs (4 atoms, 4 steps): 9 s (7×7×7 k-mesh) and 21 s (13×13×13 k-mesh) on 4 vCPUs (AMD EPYC).", "Our DFT code, r²SCAN single point with band energies (4 atoms, 432 k-points, bands at 83 k-points): 12 s on 4 vCPUs (AMD EPYC).", "Our DFT code, r²SCAN single point with density of states (4 atoms, 11×11×11 k-mesh): 12 s on 4 vCPUs (AMD EPYC).", "Our DFT code, r²SCAN+SOC single point with density of states (4 atoms, 11×11×11 k-mesh): 18 s on 16 vCPUs (AMD EPYC).", "Together these used 16 vCPU-minutes."]}}